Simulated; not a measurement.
{"material": "amorphous Bi₅₈Nb₃₅Ti₇ oxide", "nominal_atomic_percent": {"Bi": 20.1, "Nb": 12.13, "O": 65.34, "Ti": 2.43}, "how_its_cells_were_made": "The learned potential PET-MAD-S 1.6 cooled 6 melts of about 100 atoms (starting temperature 3400 to 4100 K) at 74 to 90 K/ps, with its pressure corrected to DFT's, to 45% of their starting temperature, and then to 300 K in a few ps. VASP, in r²SCAN+rVV10 without spin, then relaxed each glass's atoms and volume at 0 K. Springs kept the hot anions from pairing. So fast a quench leaves more disorder than a real glass has, and the composition may really crystallise or unmix.", "cells": 6, "density": {"method": "The volume that VASP's r²SCAN+rVV10 gave after the learned potential's quench.", "known_error": "It was 4% from the measured density (root mean square) in 45 oxide glasses and dense films.", "g_per_cm3": 7.04}, "thermal_conductivity": {"method": "Calculated by the harmonic theory of Allen and Feldman, in r²SCAN+rVV10 without spin, by our plane-wave PAW DFT code. That relaxed each cell's atoms again at its volume, to 0.003 eV/Å, and found its force constants by perturbation theory, at 500 eV and Γ. They were interpolated to 4×4×4 wavevectors, with the long-ranged forces of the Born charges. A mode's diffusivity sums its couplings to the others by the heat flux, and we gave that sum's delta function a Gaussian's standard deviation of 0.89 to 0.96 meV, which is four spacings of the lower half of the modes. The modes have Bose–Einstein statistics, and the structure is frozen at every temperature. Anharmonicity, the long free paths of sound waves, any electrons' heat and a film's interfaces are left out.", "known_error": "It usually reads low, and it failed its check on films. For about 55 bulk oxide glasses at room temperature, it gave a median 0.8 of the measured value, and 0.65 to 1.1 for eight in ten. About a quarter of those were measured as diffusivities, which we multiplied by our own heat capacities. For 19 oxide and nitride films the median was 0.8 too, but that range was 0.5 to 1.6, and it predicted the changes between one laboratory's films no better than assuming none. In–Zn and In–Ga–Zn oxides read 0.45 to 0.75, and no oxide of Hf or Zr could be checked. Other temperatures are nearly unchecked, and the cold values can be much lower still, as Si₃N₄'s was at 100 K.", "numerical_tests": "In tests on three to fourteen oxide cells each, other k-points, a higher cutoff or HSE06 moved the value at 300 K by under 2%. Twice the atoms moved Al₂O₃'s by 2%, and SiO₂'s by −1 ± 8%. VASP's force constants, with our own sum, agreed within 3% in two cells.", "cautions": ["Some of these results are doubtful; see the notes after them."], "at_300_k_w_per_m_k": 0.599, "its_standard_error_over_the_cells": 0.009, "by_cell_at_300_k_w_per_m_k": {"1": 0.583, "2": 0.618, "3": 0.587, "4": 0.584, "5": 0.634, "6": 0.587}, "thermal_diffusivity_at_300_k_mm2_per_s": 0.279, "by_temperature_w_per_m_k": {"100 K": 0.308, "150 K": 0.417, "200 K": 0.499, "250 K": 0.557, "300 K": 0.599, "400 K": 0.651, "500 K": 0.681, "600 K": 0.698}, "notes_on_the_results": {"cautions": ["In cells 3, 4 and 5, some interpolated modes away from Γ are imaginary, and are left out."]}}, "minimum_thermal_conductivity": {"method": "Cahill and Pohl's formula, for comparison, with the speeds of sound from Voigt's averages of VASP's r²SCAN+rVV10 elastic constants. For those a learned potential proposed how the ions follow a strain.", "known_error": "For about 75 oxides and nitrides, the value at 300 K was a median 1.0 times the measured one, and 0.7 to 1.6 for eight in ten. Such cells' Young's moduli average about a fifth under the measured ones, so the speeds are probably a tenth low.", "longitudinal_and_transverse_speeds_km_per_s": [3.33, 1.79], "at_300_k_w_per_m_k": 0.6, "at_high_temperature_w_per_m_k": 0.62}, "thermodynamics": {"method": "Our harmonic sums over the same r²SCAN+rVV10 modes of our DFT code, at constant volume.", "known_error": "They weren't checked against measurements. They leave out anharmonicity, expansion, the glass transition and the configurational entropy.", "heat_capacity_j_per_g_k": {"100 K": 0.151, "150 K": 0.208, "200 K": 0.251, "250 K": 0.282, "300 K": 0.305, "400 K": 0.333, "500 K": 0.349, "600 K": 0.359}, "vibrational_entropy_at_300_k_j_per_k_and_mole_of_atoms": 24.6, "zero_point_energy_mev_per_atom": 59.9}, "vibrations": {"method": "Our sums over the same harmonic r²SCAN+rVV10 modes and Allen–Feldman diffusivities of our DFT code, with the cells pooled. A participation ratio is 1 where all atoms share a mode's energy equally.", "known_error": "They weren't checked against measurements. In four cells of various glasses, VASP's wavenumbers agreed within about 5 cm⁻¹ (root mean square). So small a cell describes the lowest band poorly, and overstates a localised mode's participation ratio.", "columns": ["per cent of the modes", "their mean diffusivity in mm²/s", "per cent of the conductivity at 300 K", "their mean participation ratio at Γ", "per cent of the infrared intensity at Γ, by the Born charges of every cell"], "by_wavenumber_per_cm": {"0 to 50": [5.6, 0.45, 11.3, 0.19, 0.5], "50 to 100": [12.2, 0.276, 15.1, 0.22, 2.2], "100 to 150": [9.9, 0.242, 10.5, 0.35, 5.1], "150 to 200": [9.1, 0.252, 9.7, 0.39, 5.2], "200 to 250": [8.2, 0.271, 9.0, 0.36, 6.9], "250 to 300": [7.7, 0.291, 8.7, 0.37, 7.4], "300 to 350": [7.4, 0.282, 7.7, 0.34, 9.3], "350 to 400": [6.9, 0.281, 6.7, 0.3, 8.3], "400 to 450": [6.1, 0.253, 5.0, 0.25, 7.7], "450 to 500": [5.1, 0.236, 3.6, 0.22, 7.5], "500 to 550": [4.4, 0.252, 3.1, 0.21, 8.9], "550 to 600": [3.9, 0.286, 2.8, 0.22, 9.3], "600 to 650": [3.6, 0.318, 2.6, 0.23, 7.1], "650 to 700": [2.9, 0.364, 2.1, 0.24, 7.4], "700 to 750": [2.1, 0.315, 1.2, 0.2, 3.0], "750 to 800": [2.2, 0.184, 0.6, 0.14, 2.1], "800 to 850": [1.9, 0.101, 0.3, 0.08, 1.4], "850 to 900": [0.8, 0.051, 0.1, 0.06, 0.8], "900 to 950": [0.1, 0.048, 0.0, 0.03, 0.1]}}, "dielectric_response": {"method": "Perturbation theory in r²SCAN+rVV10 by our DFT code, on a shifted 2×2×2 mesh, with the ions' part from the harmonic modes at Γ. One soft mode can dominate that part in a cell, so these are medians over every cell.", "known_error": "These weren't themselves checked against measurements. In 356 oxide cells both constants were a median 2% above those of a method in VASP, whose static constant erred by about 25% against measured oxides. That one was 1.6 to 1.8 times too high for five of nine films with much La or Zr, and only 0.4 to 0.6 of the four highest measured constants, those of Nb₂O₅, SrTa₂O₆, LaLuO₃ and a bismuth borate.", "electronic_dielectric_constant": 5.11, "static_dielectric_constant": 33.4, "mean_born_charges_e": {"Bi": 4.35, "Nb": 5.85, "O": -2.6, "Ti": 4.9}}, "run_times": ["r²SCAN+rVV10 relaxation, perturbation theory with a field and Allen–Feldman sums in our DFT code, 6 runs (98 to 101 atoms): 639 to 872 s each on 16 vCPUs (AMD EPYC)."]}